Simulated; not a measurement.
{"formula": "Ga5As3S3", "space_group": "Pmm2", "property": "self-trapping of a carrier as a small polaron", "of": {"carrier": "electron"}, "method": {"name": "r²SCAN supercell at one k-point, searched from several distortions in PBEsol, with the carrier's self-interaction avoided by taking its energy from an orbital of the distorted, neutral cell and its forces from a run with a twentieth of it, and corrected for the cell's size", "program": "VASP 6.6.1, with our DFT code for the permittivities, and pydefect 0.10.1 for the correction", "known_error": "In 34 cases in oxides and halides, of which only three were free holes, it agreed with measurement on whether a carrier traps itself."}, "notes": ["A starting distortion around a single atom was calculated for Ga, and for no other element.", "Only a few of the crystal's bonds and sites were distorted, so a trap elsewhere isn't ruled out.", "The remaining notes are on the crystal's structure and ground state.", "The gap in r²SCAN is typically 20 to 30% too narrow, by our tests."], "values": {"trapping_energy_eV": 0.0}, "structure": {"cell": {"a": 3.884, "b": 11.606, "c": 5.577}, "sites": [["Ga", "1a", 0, 0, 0], ["Ga", "2g", 0, 0.3454, 0.0274], ["Ga", "2h", 0.5, 0.1748, 0.5042], ["As", "1c", 0.5, 0, 0.2597], ["As", "2g", 0, 0.1767, 0.7627], ["S", "1b", 0, 0.5, 0.7964], ["S", "2h", 0.5, 0.3401, 0.2738]], "relaxed_in": "r²SCAN", "starting_structure": "a calculated one, made by putting other elements into a structure from the Materials Project or the Crystallography Open Database and relaxing it with the learned potential PET-OMat"}, "ground_state": {"method": "r²SCAN", "program": "our DFT code", "energy_above_hull_meV_per_atom": 20, "magnetic_order": "none"}, "notes_on_the_results": {"notes": ["The supercell has 55 atoms, and its images lie 9.6 Å apart. In that cell, at one mean-value k-point, away from Γ, VASP relaxed four starting distortions with PBEsol, and then with r²SCAN the lowest that stayed localised and the likeliest that didn't. In r²SCAN, at that k-point, the undistorted cell's lowest empty orbital is 55% on Ga, 29% on S and 16% on As, counting only what lies within spheres about the atoms, which would miss much of it if it is s-like.", "No self-trapped electron was found. Held on a single Ga (one with 1 As and 3 S neighbours), it costs 0.50 eV more than a free electron at the conduction-band bottom, and is on the verge of spreading out. So the trapping energy is given as 0. A large polaron, wider than the cell, isn't ruled out."]}, "run_times": {"this_property": ["Our DFT code, r²SCAN single point (11 atoms, 32 k-points): 12 s on 4 vCPUs (Intel Xeon).", "Our DFT code, r²SCAN DFPT Γ-point phonons, permittivity and Born charges with their ground state (11 atoms, 100 k-points, further k-points of its own for the field's response): 2.2 min on 16 vCPUs (Intel Xeon).", "pydefect, finite-size charge corrections, 2 runs: 3 s each on 4 vCPUs (AMD EPYC)."]}}